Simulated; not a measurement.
{"formula": "C7H6N4S", "space_group": "P-1", "property": "Bader charges", "method": {"name": "r²SCAN+rVV10, with Bader's analysis of the density", "program": "our DFT code", "known_error": "In our tests on over 100 crystals, our DFT code's and VASP's mean charges of an element differed by 0.01 e in the median, and by about 0.3 e at most, in perchlorates, where our DFT code's match a calculation with all the electrons."}, "notes": ["Sites are numbered by element in the order of the structure's list, and are given only where an element's atoms differ by 0.05 e or more.", "A Bader charge is not an oxidation state: in a salt it's usually smaller, and in an alloy it also counts how the atoms share the space.", "Our own script averages the atoms' charges, and gives any maximum of the density on a bond between two like atoms of a non-metal or metalloid to those atoms.", "The remaining notes are on the crystal's structure and ground state.", "In a crystal of molecules, the gap in r²SCAN+rVV10 was typically 35 to 45% narrower than by G₀W₀ in our tests."], "structure": {"cell": {"a": 3.784, "b": 8.569, "c": 11.742, "alpha": 86.89, "beta": 89.66, "gamma": 83.25}, "sites": [["C", "2i", 0.0303, 0.249, 0.2408], ["C", "2i", 0.06, 0.6794, 0.6548], ["C", "2i", 0.0564, 0.0316, 0.8261], ["C", "2i", 0.0744, 0.9047, 0.7444], ["C", "2i", 0.1766, 0.3571, 0.1673], ["C", "2i", 0.3184, 0.3351, 0.0583], ["C", "2i", 0.3461, 0.7699, 0.472], ["H", "2i", 0.2175, 0.9245, 0.1527], ["H", "2i", 0.129, 0.7753, 0.4106], ["H", "2i", 0.186, 0.1303, 0.7905], ["H", "2i", 0.1898, 0.9892, 0.9062], ["H", "2i", 0.5013, 0.867, 0.452], ["H", "2i", 0.4867, 0.3425, 0.5318], ["N", "2i", 0.003, 0.4677, 0.357], ["N", "2i", 0.2064, 0.7864, 0.5861], ["N", "2i", 0.2135, 0.9222, 0.6412], ["N", "2i", 0.4435, 0.3145, 0.9692], ["S", "2i", 0.1757, 0.5296, 0.2375]], "relaxed_in": "r²SCAN+rVV10", "starting_structure": "a measured one from the Crystallography Open Database"}, "values": {"mean_charges_e": {"C": 0.41, "H": 0.06, "N": -1.05, "S": 0.92}, "charges_of_unlike_sites_e": {"C1": 0.01, "C2": 1.11, "C3": 0.0, "C4": 0.59, "C5": -0.1, "C6": 0.96, "C7": 0.32, "H1": 0.06, "H2": 0.05, "H3": 0.04, "H4": 0.04, "H5": 0.11, "H6": 0.08, "N1": -1.33, "N2": -0.89, "N3": -0.7, "N4": -1.25}, "mean_basin_volumes_Å3": {"C": 9.1, "H": 6.6, "N": 15.8, "S": 21.5}}, "ground_state": {"method": "r²SCAN+rVV10", "program": "our DFT code", "energy_above_hull_meV_per_atom": 306, "magnetic_order": "none"}, "notes_on_the_results": {"notes": ["The remaining notes are on the crystal's structure and ground state.", "Its volume ends 6% smaller and its cell's c ends 6% shorter than in the measured structure from which it began. The calculation leaves out thermal and zero-point expansion."]}, "run_times": {"this_property": ["Our DFT code, r²SCAN+rVV10 single point with Bader charges (36 atoms, 120 k-points): 37 s on 16 vCPUs (Intel Xeon)."]}}